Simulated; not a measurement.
{"formula": "PdF2", "space_group": "P2_1/c", "property": "large polarons", "method": {"name": "r²SCAN+rVV10, by Fröhlich's model and Feynman's solution of it, from the band masses, the Born charges and the vibrations at Γ, with the response to a field in r²SCAN", "program": "dft", "known_error": "In our tests on six simple semiconductors and halides, the electrons' coupling lay within 20% of the value that follows from measurements in five (listed by Devreese, arXiv:cond-mat/0004497) and was half of it in CuCl (whose measured phonon we took from memory), and holes, edges of d or f bands and compounds of Pb, Bi or Po weren't tested."}, "notes": ["Masses are in electron masses, at the polar phonons' energy from each band edge, and α is the Fröhlich coupling. The model leaves out short-range forces, which can trap a carrier whatever its α.", "Here k is in the reciprocal vectors of the cell that is given."], "caution": "Some of these results are doubtful; see the notes after them.", "values": {"electron_frohlich_coupling": 0.579, "electron_polaron_binding_meV": 36, "electron_polaron_mass_m_e": 2.3, "hole_frohlich_coupling": null, "hole_polaron_binding_meV": null, "hole_polaron_mass_m_e": null, "mean_longitudinal_polar_phonon_meV": 63}, "structure": {"cell": {"a": 4.103, "b": 3.761, "c": 5.624, "beta": 111.98}, "sites": [["Pd", "2a", 0, 0, 0], ["F", "4e", 0.272, 0.2358, 0.8178]], "relaxed_in": "r²SCAN+rVV10", "starting_structure": "a calculated one from the Open Quantum Materials Database"}, "ground_state": {"method": "r²SCAN+rVV10", "program": "dft", "energy_above_hull_meV_per_atom": 74, "magnetic_order": "none"}, "notes_on_the_results": {"notes": ["ε∞ is 5.10 and ε₀ is 6.00, and 1/ε∞ − 1/ε₀, as a mean over directions, is 0.0283. The longitudinal polar modes that screen most lie between 55 and 71 meV.", "Electrons, at a point near k = (0.31, 0, −0.22): the conductivity mass is 2.1, and α uses ⟨√m⟩² = 1.9. Summed over the polar modes, α is 0.58, and with a mean phonon of 62 meV the length √(ħ/2mω) is 5.7 Å. That is only a few atomic spacings, so the model's values are rough. The polaron is bound by 36.4 meV, and its mass is 2.3.", "Holes, at Γ: the conductivity mass is 3.2, and α uses ⟨√m⟩² = 3.8. Summed over the polar modes, α is 0.86, and with a mean phonon of 62 meV the length √(ħ/2mω) is 4.0 Å. The polaron is bound by 53.9 meV, and its mass is 3.8. With the band's anisotropy, the coupling adds to the polaron's mass, to first order, as α = 1.01 would in a round band. By direction and band, the masses run from about 1.8 to 19 or more, so one mass stands for them only roughly. So heavy a carrier, with so short a length, may really be a small polaron, which this model doesn't describe. None of these numbers for the holes counts as a value, since in r²SCAN+rVV10 another valley at the zone-boundary point k = (0, 0.5, 0.5), or a flat stretch of the band, lies within 0.05 eV of their edge, and the model leaves that out.", "Each band within 0.12 eV of an edge is calculated out to 0.4 Å⁻¹ from it, and interpolated smoothly between the calculated directions. The conductivity mass is from the carriers' mean squared speed in those bands, by Boltzmann's weights. Their kT is set to two fifths of the phonons' energy, so that a parabolic band's current would be carried at that energy.", "For the coupling and the range of masses, a band is taken as a parabola in each direction, which understates α and the polaron's mass where it flattens further out. Where it doesn't reach the phonons' energy, the parabola is fitted where it comes nearest to that, and is rough. In the coupling, a split-off band counts by its Boltzmann factor at 300 K, or is left out if it's over 0.04 eV away and flat in some direction. A polaron's mass is the conductivity mass times the factor that Feynman's whole solution gives for the ellipsoid that best fits its band.", "With so narrow a calculated gap, ε∞ and a light band's mass can be far off, and the polarons' values with them.", "The remaining notes are on the crystal's structure and ground state.", "The crystal lies 74 meV per atom above another structure of this formula, a measured one (COD 1008246) in space group Pa-3.", "Another structure of this formula, a measured one (COD 2310524) in space group P4_2/mnm, lies 56 meV per atom below the crystal.", "In our tests on compounds of Rh, Ir, Pd, Pt or Au with oxygen or a halogen, so narrow a gap in r²SCAN+rVV10 was typically 45 to 65% narrower than HSE06's, which may itself be too wide."]}, "run_times": {"this_property": ["r²SCAN+rVV10 finite-difference Γ-point phonons with their ground state (6 atoms, 270 k-points): 47 s on 16 vCPUs (Intel Xeon).", "r²SCAN DFPT permittivity and Born charges with their ground state (6 atoms, 270 k-points, further k-points of its own for the field's response): 16 s on 16 vCPUs (Intel Xeon).", "r²SCAN+rVV10 single point with band energies, 6 runs (6 atoms, 270 k-points): from 10 s (bands at 1 k-point) to 19 s (bands at 197 k-points) on 4 vCPUs (Intel Xeon), summing to 80 s.", "Together these used 22 vCPU-minutes."]}}